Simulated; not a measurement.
{"formula": "Sr2Ag2ZrS5", "space_group": "C2/m", "property": "band gap under pressure", "method": {"name": "r²SCAN, from cells of slightly less and more volume with the shape and atoms relaxed, at 0 K", "program": "dft", "known_error": "In our tests of r²SCAN on nine mostly stiff crystals without moments, the gap's dE/d ln V was on average 1.0 eV from the measured one and its dE/dP 7 meV per GPa, though a soft crystal's error per GPa can be many times that."}, "notes": ["The remaining notes are on the crystal's structure and ground state.", "r²SCAN puts Cu's and Ag's filled d levels too high, so such a compound's gap is typically 0.6 to 1.1 eV too narrow, and can close."], "values": {"gap_slope_with_pressure_meV_per_GPa": -40.3, "gap_slope_with_log_volume_eV": 2.69, "least_direct_gap_slope_with_log_volume_eV": 1.92, "hydrostatic_bulk_modulus_GPa": 66.8}, "structure": {"cell": {"a": 13.024, "b": 3.895, "c": 10.285, "beta": 120.18}, "sites": [["Ag", "4i", 0.3496, 0, 0.5842], ["Sr", "4i", 0.1546, 0, 0.7418], ["Zr", "2a", 0, 0, 0], ["S", "2d", 0, 0.5, 0.5], ["S", "4i", 0.1716, 0, 0.2697], ["S", "4i", 0.3933, 0, 0.0571]], "relaxed_in": "r²SCAN", "starting_structure": "a calculated one, made by putting other elements into a structure from the Materials Project or the Crystallography Open Database and relaxing it with the learned potential PET-OMat"}, "ground_state": {"method": "r²SCAN", "program": "dft", "energy_above_hull_meV_per_atom": 13, "band_gap_eV": 0.61, "magnetic_order": "none"}, "notes_on_the_results": {"notes": ["With 2% less and more volume (steps of 0.02 in ln V), and the shape and atoms relaxed, the pressure changes by +1.40 and −1.27 GPa, which is a bulk modulus of 66.8 GPa. Each 1% of volume changes a by 0.43%, b by 0.30% and c by 0.29%, and the angles too.", "The r²SCAN gap changes by −54 meV when squeezed and by +54 meV when stretched, so dE/d ln V is 2.69 eV and dE/dP is −40.3 meV per GPa.", "The least direct gap changes by −38 meV when squeezed and by +39 meV when stretched, so its dE/d ln V is 1.92 eV and its dE/dP is −28.7 meV per GPa."]}, "run_times": {"this_property": ["r²SCAN relaxation in a fixed cell, 7 runs (10 atoms, 180 k-points): from 9 s (1 step) to 29 s (4 steps) on 16 vCPUs, summing to 2.0 min.", "r²SCAN single point with band energies, 2 runs (10 atoms, 108 k-points, bands at 62 k-points): 16 to 19 s each on 4 vCPUs (AMD EPYC).", "r²SCAN single point with band energies (10 atoms, 108 k-points, bands at 62 k-points): 9 s on 16 vCPUs (AMD EPYC).", "Together these used 37 vCPU-minutes."]}}